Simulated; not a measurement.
{"formula": "CsMgPO4", "space_group": "Pnma", "property": "relaxed structure and formation energy", "method": {"name": "r²SCAN", "program": "dft", "known_error": "On oxides and halides in our tests, it missed measured formation enthalpies by 0.07 eV per atom and volumes by 1% on average. Its competing phases and elements may have used any of our builds. Put on one zero, their energies agreed within 0.13 meV per atom in nine of ten, but about one magnetic run in fifty ended in another state."}, "notes": ["A learned potential took the relaxation's first steps, and DFT finished it. No distortion of lower symmetry was looked for, except any that an order of spins or orbitals brings, so the crystal may be unstable against one.", "The hull is built from a list of measured and predicted phases of these elements, in the same method. Most of those were relaxed by a learned potential and then loosely by DFT, which in a few left the potential's cell as it was.", "A label such as O1 counts that element's sites, in the structure's order.", "The formation energy is relative to bcc Cs, hcp Mg, black P (measured enthalpies usually start from red P or else from white P, which lies higher) and O₂ molecules.", "The gap in r²SCAN is typically 20 to 30% too narrow, by our tests."], "caution": "Some of these results are doubtful; see the notes after them.", "structure": {"cell": {"a": 8.836, "b": 5.553, "c": 9.781}, "sites": [["Cs", "4c", 0.0005, 0.25, 0.2045], ["Mg", "4c", 0.1805, 0.25, 0.5816], ["P", "4c", 0.2923, 0.25, 0.918], ["O", "4c", 0.2366, 0.25, 0.7697], ["O", "4c", 0.4652, 0.25, 0.9213], ["O", "8d", 0.2306, 0.0247, 0.9915]], "relaxed_in": "r²SCAN", "before_relaxation": {"source": "a measured one from the Crystallography Open Database", "space_group": "Pnma", "cell": {"a": 8.933, "b": 5.528, "c": 9.649}, "sites": [["Cs", "4c", 0.0028, 0.25, 0.2033], ["Mg", "4c", 0.1783, 0.25, 0.5811], ["P", "4c", 0.297, 0.25, 0.9147], ["O", "4c", 0.2397, 0.25, 0.768], ["O", "4c", 0.4664, 0.25, 0.915], ["O", "8d", 0.2371, 0.026, 0.9885]]}}, "values": {"formation_energy_eV_per_atom": -2.728, "energy_above_hull_meV_per_atom": 0, "cohesive_energy_eV_per_atom": 5.18, "band_gap_eV": 5.28, "gap_is_direct": true, "least_direct_gap_eV": 5.28, "density_g_per_cm3": 3.49, "volume_Å3_per_atom": 17.14, "magnetic_order": "none", "dimensions_of_bonding": 3, "is_polar": false, "nearest_neighbours_Å": {"P–O": 1.53, "Mg–O": 1.9, "Cs–O": 3.17}, "neighbours": {"Cs": "11 O at 3.17 to 3.68 Å [4 more O at 3.98 to 4.01 Å]", "Mg": "4 O (1 at 1.90, 1 at 1.91 and 2 at 1.93 Å) [MgO₄ tetrahedron, angles 105 to 114°]", "P": "4 O (2 at 1.53 and 2 at 1.54 Å)", "O1": "1 P at 1.53 Å, 1 Mg at 1.91 Å and 4 Cs (2 at 3.49 and 2 at 3.68 Å)", "O2": "1 P at 1.53 Å, 1 Mg at 1.90 Å and 3 Cs (2 at 3.51 and 1 at 3.67 Å)", "O3": "1 P at 1.54 Å, 1 Mg at 1.93 Å and 2 Cs at 3.17 and 3.19 Å"}, "shortest_distances_of_other_pairs_Å": {"Cs–P": 3.81, "Cs–Mg": 3.83}, "lowest_mixture_of_other_formulas": [{"formula": "Cs2MgP2O7", "space_group": "Pnma", "share_of_atoms": 0.857, "formation_energy_eV_per_atom": -2.63, "structure_is_by_analogy": true}, {"formula": "MgO", "space_group": "Fm-3m", "share_of_atoms": 0.143, "formation_energy_eV_per_atom": -2.973, "structure_is_from": "the Materials Project"}], "energy_above_that_mixture_meV_per_atom": -50}, "measured": ["Measured at an unlisted temperature: a = 8.933 Å, b = 5.528 Å and c = 9.649 Å (Strutynska et al., Acta Crystallographica E, 2009; COD 2222805). The relaxed volume is 0.7% larger. In the measured cell, the relaxed fractional coordinates put every atom within 0.07 Å of its measured place.", "Measured: volume 17.02 Å³/atom (293 K, diffraction)."], "notes_on_the_results": {"notes": ["Through its 4 O, Mg shares corners with 4 P. Through its 4 O, P shares corners with 4 Mg. That count leaves out Cs.", "Another structure of this formula, a measured one (COD 1562156) in space group P2_1/c, lies 1 meV per atom below the crystal, which counts as a tie, and has nearly the same volume.", "The relaxed crystal is itself among the listed phases, one from the Materials Project, and the Materials Project or the COD lists a sample in its space group.", "No moments survive from a start with parallel spins.", "The band gap is direct, at Γ."]}, "run_times": {"relaxation_and_ground_state": ["The learned potential PET-MAD, first guess at the structure, which DFT may not use (28 atoms): 14 s on 4 vCPUs (Intel Xeon).", "r²SCAN single point, 2 runs (28 atoms): 35 s (90 k-points) and 52 s (24 k-points, spin-polarised) on 4 vCPUs.", "r²SCAN relaxation (28 atoms, 24 k-points, 7 steps): 40 s on 4 vCPUs (AMD EPYC).", "r²SCAN single point with band energies, 2 runs (28 atoms, 24 k-points): 10 s (bands at 4 k-points) and 34 s (bands at 57 k-points) on 4 vCPUs (Intel Xeon 6975P-C).", "Together these used 12 vCPU-minutes."]}}